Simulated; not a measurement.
{"material": "amorphous SiO₂/largely crystalline HfO₂ with an oxide layer of 75% Ga and 25% Tl", "family": "dipole layers between amorphous silica and largely crystalline hafnia", "design": {"dopant": "Tl", "codopant": "Ga", "share": 75}, "added_cations_1e14_per_cm2": {"Ga": 5.44, "Tl": 1.81}, "method": "Learned potentials made this structure. NEP89 quenched the two films, and PET-MAD relaxed them, and then, with every mass set to 25 u, melted the middle of the stack at 5000 K, held it at 3200 K for 4.5 ps, cooled it to 1400 K in 9 ps and then to 100 K, and relaxed it. r²SCAN at 500 eV (PAW, Γ point, dipole correction) then relaxed it for up to 12 steps, towards 0.12 eV/Å. Atoms tagged 0 stayed where the potentials put them, and those tagged 2 moved as one body. The undoped stacks' and crystalline oxides' values were calculated beforehand in the DFT code, with the same PAW files. A threshold shift is the vacuum step of a blank, which is the same stack with a layer of HfO₂, less this stack's.", "check_against_measurements": "This method missed its check: for six elements, differences between mean shifts were 0.32 V off, where 0.25 was allowed and predicting no change gives 0.44. That supports a large change's direction, and not its size. The other quantities are unchecked. No measured shift was compared for Ga. No measured shift was compared for Tl.", "limits": "There is no silicon channel, gate metal or fixed charge, and the layer was put at the interface by hand. The potentials have no explicit long-range electrostatics. PET-MAD's energies favour large dipoles more than r²SCAN's do, so it probably exaggerates differences between layers. The slab's free faces can set its gap. The melt's height is fixed by an assumed volume for each oxide, which the added thickness mostly repeats.", "note": "This is one small glass. Its step scatters from glass to glass by 0.6 to 1.2 V, depending on the layer, so only the mean of many is a prediction. A state's shares are as the DFT code divides it among the atoms, and another division would give other shares.", "zero_of_the_shifts": "The blank only adds HfO₂ to HfO₂, which should shift nothing, yet its vacuum step lies 0.26 ± 0.05 V from that of the stack with no layer, for an unknown cause. So the zero of these shifts is unsure by about that much, and those from the blank were mostly more negative than the measured ones.", "threshold_shift_of_all_cells_V": {"mean": -0.435, "standard_error": 0.077, "cells": 125, "mean_from_the_stack_with_no_layer": -0.174}, "r2SCAN": {"vacuum_step_hafnia_less_silica_eV": -0.832, "slab_gap_eV": 3.957, "highest_filled_state_shares": {"O": 0.7, "Si": 0.0, "Hf": 0.02, "Ga": 0.02, "Tl": 0.25}, "lowest_empty_state_shares": {"O": 0.4, "Si": 0.0, "Hf": 0.6, "Ga": 0.0, "Tl": 0.0}, "threshold_shift_V": -0.551, "largest_force_left_eV_per_angstrom": 0.101, "dopants": {"Ga": {"effective_coordination_number": 3.99, "oxygen_bond_angstrom": 1.856, "share_of_its_oxygens_on_Si": 0.11, "share_of_its_oxygens_on_Hf": 0.84}, "Tl": {"effective_coordination_number": 3.28, "oxygen_bond_angstrom": 2.625, "share_of_its_oxygens_on_Si": 0.25, "share_of_its_oxygens_on_Hf": 0.62}}, "Si_O_Si_bridges": 47, "oxygens_on_one_Si": 2, "O_O_bonds": 0}, "structure_from_the_learned_potentials": {"cell_angstrom": [10.5, 10.5, 29.0], "elements": "O O O O O O O O Si O Si O O O Si O Si O O Si O Si O O Si Si Si O O O Si O O O Si O Si O O O Si O O O O O O O O Si Si Si Si O Si O O O O Si O O Si O Si O Si O O O Si Si Hf O O Hf Hf O O O O Hf O O O O O Hf O Hf O O O O Hf O O Hf O Hf O Hf O O O O O O Hf O O O O Hf Hf Hf O Hf O O Hf O O O Hf O Hf O O O Hf Hf O O Hf O Hf O O O Hf O Hf O O Ga Ga Ga O O O O O O O O Ga O Tl Ga Tl Ga", "tags": "001010101101101100101000000111100101010101101000101000101111001110101011212122221212212111121121211212122211222212112122112122122122112111121211111111111111111111", "positions_angstrom": [[5.346, 7.885, 5.642], [6.791, 5.822, 6.043], [7.613, 9.826, 10.319], [0.037, 2.566, 6.858], [6.134, 5.99, 12.183], [3.437, 4.273, 8.277], [8.742, 5.653, 12.229], [1.665, 0.792, 5.89], [3.81, 9.046, 11.391], [7.458, 1.897, 10.462], [1.586, 2.216, 6.652], [7.315, 4.834, 10.136], [1.012, 9.424, 10.296], [2.336, 8.826, 7.388], [8.077, 0.69, 9.581], [3.012, 2.494, 12.331], [7.77, 0.373, 6.491], [4.191, 5.452, 6.018], [7.235, 3.563, 12.495], [1.474, 7.513, 7.865], [5.479, 1.723, 12.207], [8.383, 5.905, 6.312], [7.542, 0.557, 8.086], [5.347, 9.317, 7.838], [9.937, 8.491, 6.102], [5.214, 8.133, 8.953], [2.143, 9.734, 6.027], [0.571, 6.842, 11.692], [4.996, 8.46, 12.314], [3.962, 8.628, 9.839], [0.094, 0.118, 10.882], [5.153, 6.782, 8.038], [8.458, 3.424, 8.177], [0.817, 1.319, 11.642], [2.932, 2.97, 9.092], [3.629, 0.119, 11.479], [5.375, 6.476, 6.441], [7.511, 8.244, 12.414], [8.534, 5.994, 7.937], [2.54, 8.229, 11.927], [9.028, 3.075, 6.68], [1.4, 3.162, 16.021], [9.86, 5.107, 9.935], [8.937, 9.77, 6.192], [9.054, 7.604, 10.441], [9.098, 7.178, 5.565], [3.725, 9.862, 5.586], [1.899, 6.135, 7.085], [9.705, 0.732, 9.664], [8.52, 4.809, 9.048], [6.196, 7.547, 11.755], [2.922, 4.879, 6.846], [5.168, 9.394, 6.21], [10.449, 7.977, 7.557], [8.482, 8.873, 11.286], [0.84, 8.941, 5.323], [6.246, 7.667, 10.131], [1.773, 3.339, 10.194], [0.776, 3.779, 12.703], [1.528, 2.793, 11.718], [6.382, 10.398, 5.777], [2.355, 1.893, 8.039], [1.41, 7.922, 10.815], [4.13, 2.26, 9.945], [7.043, 2.027, 12.033], [8.192, 1.866, 5.983], [4.087, 1.665, 11.462], [2.261, 3.598, 6.054], [1.711, 7.161, 9.421], [8.988, 4.465, 5.828], [9.719, 6.247, 11.084], [7.338, 4.972, 11.766], [4.055, 2.465, 23.252], [7.506, 0.662, 16.026], [2.766, 4.218, 23.622], [7.193, 7.636, 18.188], [1.39, 4.217, 22.152], [0.267, 9.467, 21.855], [8.047, 5.96, 21.661], [8.042, 9.462, 21.661], [0.971, 4.314, 20.05], [4.052, 9.465, 23.252], [8.245, 7.87, 16.354], [5.52, 5.966, 21.854], [5.206, 7.715, 23.673], [8.924, 2.479, 17.794], [2.793, 9.465, 21.669], [2.05, 4.072, 18.112], [2.947, 8.005, 15.774], [9.405, 6.027, 16.393], [6.041, 5.818, 18.125], [8.011, 7.714, 23.613], [8.857, 0.84, 19.88], [0.304, 5.375, 17.84], [1.389, 7.718, 22.154], [8.82, 7.946, 19.493], [2.761, 0.715, 23.623], [5.027, 9.351, 19.544], [3.49, 9.844, 18.36], [4.057, 5.965, 23.25], [1.093, 0.458, 19.991], [6.641, 4.216, 22.147], [2.789, 5.526, 16.963], [10.452, 7.718, 23.677], [5.208, 4.216, 23.674], [2.763, 7.718, 23.625], [1.5, 0.336, 16.817], [6.158, 4.192, 20.082], [9.3, 9.465, 23.245], [2.797, 5.969, 21.668], [0.27, 2.467, 21.856], [5.516, 9.467, 21.857], [8.518, 6.051, 18.25], [9.302, 2.466, 23.245], [7.655, 0.873, 17.987], [0.087, 1.705, 16.566], [5.203, 0.716, 23.676], [4.832, 2.61, 19.618], [8.01, 0.718, 23.61], [10.45, 0.716, 23.674], [10.089, 6.06, 19.644], [3.693, 7.47, 19.222], [8.013, 4.218, 23.622], [6.153, 7.636, 20.086], [6.633, 0.717, 22.144], [8.044, 2.474, 21.661], [9.896, 9.54, 19.828], [0.273, 5.968, 21.861], [10.455, 4.214, 23.676], [5.344, 0.74, 20.15], [1.387, 0.717, 22.152], [9.302, 5.964, 23.247], [6.891, 9.694, 18.733], [0.316, 7.687, 16.467], [6.636, 7.717, 22.144], [9.554, 10.166, 17.825], [4.836, 5.932, 19.738], [6.297, 2.439, 18.198], [3.646, 4.392, 19.396], [2.795, 2.463, 21.67], [7.471, 4.225, 18.16], [5.518, 2.467, 21.856], [9.93, 2.562, 19.784], [8.868, 4.204, 19.724], [9.661, 9.772, 11.931], [1.756, 6.593, 15.927], [3.573, 8.095, 17.467], [8.579, 1.082, 14.568], [5.404, 8.346, 17.426], [0.731, 7.741, 20.066], [7.822, 1.009, 12.968], [9.993, 10.474, 15.107], [0.391, 5.586, 14.985], [3.308, 2.201, 18.383], [9.668, 2.556, 14.874], [0.801, 2.393, 18.358], [0.524, 3.808, 14.494], [8.034, 4.621, 16.268], [2.426, 10.201, 14.686], [2.223, 0.695, 18.476], [6.0, 9.191, 15.099], [9.727, 9.118, 16.308]]}, "structure_after_r2SCAN": {"cell_angstrom": [10.5, 10.5, 29.0], "elements": "O O O O O O O O Si O Si O O O Si O Si O O Si O Si O O Si Si Si O O O Si O O O Si O Si O O O Si O O O O O O O O Si Si Si Si O Si O O O O Si O O Si O Si O Si O O O Si Si Hf O O Hf Hf O O O O Hf O O O O O Hf O Hf O O O O Hf O O Hf O Hf O Hf O O O O O O Hf O O O O Hf Hf Hf O Hf O O Hf O O O Hf O Hf O O O Hf Hf O O Hf O Hf O O O Hf O Hf O O Ga Ga Ga O O O O O O O O Ga O Tl Ga Tl Ga", "tags": "001010101101101100101000000111100101010101101000101000101111001110101011212122221212212111121121211212122211222212112122112122122122112111121211111111111111111111", "positions_angstrom": [[5.346, 7.885, 5.642], [6.791, 5.822, 6.043], [7.619, 9.891, 10.364], [0.037, 2.566, 6.858], [6.065, 6.079, 12.138], [3.437, 4.273, 8.277], [8.663, 5.632, 12.21], [1.665, 0.792, 5.89], [3.76, 9.055, 11.354], [7.467, 1.964, 10.412], [1.586, 2.216, 6.652], [7.278, 4.877, 10.092], [1.001, 9.442, 10.349], [2.336, 8.826, 7.388], [8.089, 0.726, 9.58], [3.06, 2.504, 12.31], [7.77, 0.373, 6.491], [4.191, 5.452, 6.018], [6.974, 3.617, 12.416], [1.474, 7.513, 7.865], [5.498, 1.518, 12.117], [8.383, 5.905, 6.312], [7.542, 0.557, 8.086], [5.347, 9.317, 7.838], [9.937, 8.491, 6.102], [5.214, 8.133, 8.953], [2.143, 9.734, 6.027], [0.519, 6.852, 11.715], [4.993, 8.584, 12.28], [3.939, 8.592, 9.818], [0.097, 0.16, 10.924], [5.153, 6.782, 8.038], [8.458, 3.424, 8.177], [0.804, 1.384, 11.672], [2.932, 2.97, 9.092], [3.492, 0.12, 11.385], [5.375, 6.476, 6.441], [7.5, 8.293, 12.434], [8.534, 5.994, 7.937], [2.542, 8.178, 11.912], [9.028, 3.075, 6.68], [1.444, 3.512, 16.001], [9.842, 5.116, 9.952], [8.937, 9.77, 6.192], [9.024, 7.631, 10.468], [9.098, 7.178, 5.565], [3.725, 9.862, 5.586], [1.899, 6.135, 7.085], [9.715, 0.751, 9.684], [8.52, 4.809, 9.048], [6.178, 7.639, 11.749], [2.922, 4.879, 6.846], [5.168, 9.394, 6.21], [10.449, 7.977, 7.557], [8.483, 8.917, 11.314], [0.84, 8.941, 5.323], [6.268, 7.742, 10.123], [1.788, 3.347, 10.194], [0.866, 3.896, 12.686], [1.566, 2.84, 11.735], [6.382, 10.398, 5.777], [2.355, 1.893, 8.039], [1.372, 7.918, 10.832], [4.146, 2.261, 9.921], [7.006, 2.06, 11.972], [8.192, 1.866, 5.983], [4.076, 1.623, 11.417], [2.261, 3.598, 6.054], [1.659, 7.169, 9.427], [8.988, 4.465, 5.828], [9.668, 6.256, 11.102], [7.229, 5.022, 11.72], [4.099, 2.843, 23.212], [7.532, 1.012, 15.991], [2.81, 4.596, 23.582], [7.221, 7.998, 18.134], [1.434, 4.595, 22.112], [0.312, 9.846, 21.815], [8.092, 6.339, 21.621], [8.086, 9.84, 21.621], [1.009, 4.686, 20.01], [4.096, 9.843, 23.212], [8.263, 8.231, 16.3], [5.565, 6.344, 21.814], [5.25, 8.094, 23.633], [8.966, 2.835, 17.765], [2.838, 9.844, 21.629], [2.094, 4.433, 18.088], [2.968, 8.351, 15.754], [9.442, 6.38, 16.339], [6.086, 6.19, 18.093], [8.056, 8.092, 23.573], [8.872, 1.214, 19.847], [0.349, 5.742, 17.798], [1.433, 8.096, 22.114], [8.854, 8.319, 19.445], [2.805, 1.094, 23.584], [5.08, 9.727, 19.512], [3.536, 10.217, 18.335], [4.102, 6.343, 23.21], [1.125, 0.842, 19.958], [6.685, 4.595, 22.107], [2.84, 5.884, 16.946], [10.496, 8.096, 23.637], [5.252, 4.594, 23.634], [2.808, 8.097, 23.585], [1.551, 0.705, 16.786], [6.199, 4.573, 20.049], [9.344, 9.843, 23.205], [2.842, 6.347, 21.628], [0.314, 2.846, 21.816], [5.56, 9.846, 21.817], [8.565, 6.423, 18.195], [9.346, 2.845, 23.205], [7.679, 1.246, 17.953], [0.122, 2.057, 16.543], [5.248, 1.095, 23.636], [4.884, 2.986, 19.591], [8.055, 1.096, 23.57], [10.495, 1.095, 23.634], [10.126, 6.44, 19.6], [3.746, 7.84, 19.18], [8.057, 4.597, 23.582], [6.196, 8.011, 20.044], [6.678, 1.096, 22.104], [8.088, 2.853, 21.622], [9.91, 9.912, 19.802], [0.317, 6.347, 21.821], [10.499, 4.593, 23.636], [5.401, 1.117, 20.113], [1.431, 1.095, 22.112], [9.346, 6.343, 23.208], [6.925, 10.062, 18.678], [0.337, 8.04, 16.412], [6.68, 8.095, 22.104], [9.583, 10.534, 17.791], [4.878, 6.304, 19.709], [6.337, 2.82, 18.164], [3.692, 4.764, 19.365], [2.84, 2.842, 21.63], [7.515, 4.6, 18.117], [5.562, 2.846, 21.816], [9.968, 2.93, 19.749], [8.904, 4.574, 19.683], [9.662, 9.807, 11.967], [1.785, 6.933, 15.917], [3.614, 8.471, 17.435], [8.62, 1.422, 14.552], [5.442, 8.718, 17.366], [0.763, 8.116, 20.028], [7.927, 1.198, 12.93], [10.036, 10.828, 15.094], [0.445, 5.916, 14.93], [3.352, 2.563, 18.373], [9.694, 2.902, 14.852], [0.842, 2.757, 18.328], [0.579, 4.126, 14.467], [8.08, 4.983, 16.224], [2.319, 10.465, 14.614], [2.265, 1.06, 18.445], [6.008, 9.522, 15.036], [9.74, 9.471, 16.285]]}, "run_times": ["melt and quench of 2 cells with the learned potential PET-MAD, 64 runs (162 atoms): 3,101 to 7,456 s each on 4 vCPUs (AMD EPYC, Intel Xeon).", "r²SCAN relaxation, 126 runs (162 atoms): 112 to 1,014 s each on 16 vCPUs (AMD EPYC, Intel Xeon).", "HSE06 single point, 4 runs (162 atoms): 435 to 557 s each on 16 vCPUs (AMD EPYC)."]}